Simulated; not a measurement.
{"formula": "Sr2Ti2O5", "space_group": "Cc", "property": "magnetic ground state among collinear orders", "method": {"name": "r²SCAN+U (U = 1.4 eV on Ti)", "program": "dft", "known_error": "On oxides and halides with a U in our tests, it told rightly whether a magnet has a net moment or is an antiferromagnet in 158 of 184, missed measured ordered moments by 0.3 μB on average, and gave an order to 10 of 11 that really have none. Its competing phases and elements may have used any of our builds. Put on one zero, their energies agreed within 0.13 meV per atom in nine of ten, but about one magnetic run in fifty ended in another state."}, "notes": ["The moments are spins alone, and a site's is that within a sphere whose radius is about 0.4 of its atom's shortest bond.", "A label such as Ti1 counts that element's sites, in the structure's order.", "A U can give moments to a compound with one d electron that really has none, as it does the metal SrVO₃, and VO₂, whose ions really pair.", "With a U, an order of the d orbitals can distort a crystal far more than it really does."], "caution": "Some of these results are doubtful; see the notes after them.", "structure": {"cell": {"a": 16.951, "b": 5.696, "c": 5.593, "beta": 109.23}, "sites": [["Sr", "4a", 0, 0.2329, 0], ["Sr", "4a", 0.2154, 0.2668, 0.2175], ["Ti", "4a", 0.1074, 0.25, 0.6099], ["Ti", "4a", 0.3577, 0.1824, 0.8215], ["O", "4a", 0.102, 0.4917, 0.3604], ["O", "4a", 0.1136, 0.0057, 0.8569], ["O", "4a", 0.245, 0.2818, 0.7524], ["O", "4a", 0.3579, 0.1316, 0.4718], ["O", "4a", 0.4707, 0.2814, 0.9789]], "relaxed_in": "r²SCAN+U (U = 1.4 eV on Ti)", "starting_structure": "a calculated one from the Materials Project"}, "values": {"magnetic_order": "ferromagnetic", "kind_of_order_is_decided_in_this_method": false, "net_moment_μB_per_formula_unit": 2.0, "magnetisation_T": 0.18, "site_moments_μB": {"Ti1": 0.66, "Ti2": 0.64}, "list_of_orders_from_another_structure_or_filling": [{"order": "spins opposed in none of the Ti–Ti pairs at 3.50 Å and 3/4 at 4.00 Å", "energy_meV_per_magnetic_atom": -5.7}, {"order": "spins opposed in all of the Ti–Ti pairs at 3.50 Å and half at 4.00 Å", "energy_meV_per_magnetic_atom": -2.1}, {"order": "spins opposed in half of the Ti–Ti pairs at 3.50 Å and 1/4 at 4.00 Å", "energy_meV_per_magnetic_atom": -1.7}, {"order": "parallel spins", "energy_meV_per_magnetic_atom": 0}, {"order": "spins opposed in all of the Ti–Ti pairs at 3.50 Å and all at 4.00 Å", "energy_meV_per_magnetic_atom": 3.5}]}, "ground_state": {"method": "r²SCAN+U", "program": "dft", "energy_above_hull_meV_per_atom": 60}, "notes_on_the_results": {"notes": ["By their coarse meshes of k-points, the list's energies can be several meV off.", "The runs in the list of orders had another structure, spin state or filling of the orbitals than the ground state, so their energies don't measure the coupling of its spins.", "The crystal's relaxation began in space group Ima2 with 18 atoms in the primitive cell, and didn't keep that symmetry.", "The lowest calculated mixture of competing phases rests on the fitted energy of Ti, with which that metal's compounds are usually off by 0.1 eV for each of its atoms, and seldom by over 0.3. Alloys and other metal-rich compounds of Ti are left out in r²SCAN+U, and one of them might lower the mixture.", "The magnetic order is undecided, since an order that lay near or below parallel spins in rougher runs has no final run on this structure. The values are for the lowest that has one. The pairs that O bridges at over 140° are Ti–O–Ti at 3.99 Å (174 to 175°) and 4.03 Å (157°).", "This is the lowest state found from 12 collinear starts. The list's distances and energies, per Ti, are from rougher runs with fewer k-points, on the structure to which parallel spins first relaxed. With the two compared states relaxed and with the full k-points, the best other state (spins opposed in none of the pairs at 3.50 Å and half at 4.00 Å) lies 1.4 meV per Ti higher. The list leaves out further states, from +0.2 up. In the list, the state at 0 is a metal.", "Parallel spins gain 36 meV per Ti by a distortion that changes the crystal's symmetry, to which an opposed order led.", "Another order, which lay 2.1 meV per Ti below parallel spins in the rougher runs, has no final run on this state's structure. So their lead may be smaller.", "The electrons with a U may settle in several states, and this is the lowest that a search found in this cell. The orbitals with a U have less symmetry than the starting structure, and the atoms were free to follow."]}}